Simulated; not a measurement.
{"formula": "FeRu", "space_group": "P4/mmm", "property": "magnetocrystalline anisotropy and orbital moments", "method": {"name": "r²SCAN with spin–orbit coupling, in the projected form, by second variation, summed by tetrahedra, without the spins' canting", "program": "dft", "known_error": "On 20 ferromagnetic metals in our tests, given their measured structures and orders, it had the measured easy direction for 16 and the anisotropy constant within a factor of two for 10, but another order can reverse its sign. r²SCAN has no unique form for spins that can tilt. On 60 random magnets with small cells, in the DFT code but with smearing, older PAW data and coarser k-meshes, the spin–orbit part in its multicollinear form, which we trust less, differed from the projected form's by a median of 21%, and had the other sign for 6."}, "notes": ["These values belong to the calculated collinear order, which may well not be the real one, and another order would have others.", "The anisotropy is for 0 K, and includes the dipolar energy. We haven't tested the orbital moments against measurements.", "The remaining notes are on the crystal's structure and ground state.", "r²SCAN puts the magnetic metals Cr, Fe and Co too low in energy beside many of their compounds, so one that has been made can seem unstable, most of all where that element is among its competing phases.", "r²SCAN can give a metal moments that are too large, or that the real one lacks, and can choose the wrong order."], "caution": "The crystal's structure or ground state is in some doubt; see the notes after the results.", "structure": {"cell": {"a": 2.99, "c": 2.918}, "sites": [["Fe", "1a", 0, 0, 0], ["Ru", "1d", 0.5, 0.5, 0.5]], "relaxed_in": "r²SCAN", "starting_structure": "a calculated one from the Open Quantum Materials Database"}, "values": {"anisotropy_constant_MJ_per_m3": -2.02, "anisotropy_energy_meV_per_magnetic_atom": -0.33, "easy_plane_at_right_angles_to": "c", "direction_is_clear_of_the_k_point_error": true, "orbital_moments_μB": {"spins along c": {"Fe": 0.064, "Ru": 0.02}, "spins along [1 −1 0]": {"Fe": 0.06, "Ru": 0.006}}}, "ground_state": {"method": "r²SCAN", "program": "dft", "energy_above_hull_meV_per_atom": 48, "magnetic_order": "antiferromagnetic"}, "notes_on_the_results": {"notes": ["In the calculated order, spins are opposed in half of the Fe–Fe pairs at 2.92 Å and in none at 2.99 Å. The real crystal's pattern can be another.", "Spin–orbit coupling is added to the collinear state by second variation. In r²SCAN the spin moments within atomic spheres are Fe ±3.18; Ru ±0.78 and 0.00 μB. The magnetic atoms are taken to be those of Fe.", "The spins lie in the plane at right angles to c. Along c they cost 0.329 meV per magnetic atom more, so K = −2.02 MJ/m³, to within about 0.07 from the k-points and how they are summed.", "In meV per magnetic atom, the energy along [1 −1 0] less that along c is made of −0.144 from spin–orbit coupling in second variation with smearing, −0.022 from removing the smearing and −0.162 from the dipolar fields between the atoms (without a sample's shape). Half the change in each element's spin–orbit energy is Fe +0.118, Ru −0.261. That splits what two elements cause together equally between them, and would add up to the first part if second order were exact.", "Orbital moments are means over a site's atoms, projected on orthogonalised (Löwdin) atomic orbitals, in second variation, and positive where parallel to the atom's spin.", "The dipolar part is summed over the spin density of the run without spin–orbit coupling. It leaves out each atom's field on itself, taking an atom to be all the points that lie nearest to it.", "In its projected form, r²SCAN sees the spin density only along the direction that is being tested, so a tilt of the spins away from that direction has no exchange field. Symmetry lets the spins cant when they lie along some of these directions. The projected form leaves out the energy of that canting, which can exceed the whole anisotropy, and reverse its sign.", "The finest k-mesh has 1,600 points. The directions' energies are summed on it by tetrahedra, which have no smearing but converge more slowly with the k-mesh. The density, the spin and orbital moments and the elements' shares have a Gaussian smearing of 0.1 eV. The PAW data and the cutoff, of 561 eV, are the defaults of the DFT code.", "The remaining notes are on the crystal's structure and ground state.", "The crystal's relaxation moved far from the starting structure.", "The crystal's structure is within 0.1 Å of space group Pm-3m.", "The crystal's relaxation began in space group Pmma with 4 atoms in the primitive cell, and ended within 0.03 Å of the higher symmetry of space group P4/mmm.", "A non-collinear magnetic order, of which none was calculated, is likely to be lower.", "The ground state leaves out spin–orbit coupling, which is strong on Ru, and can change or remove the moments, and with them the order and any gap."]}, "run_times": {"this_property": ["r²SCAN single point (16 atoms, 200 k-points, spin-polarised): 35 s on 8 vCPUs (AMD EPYC).", "NumPy and SciPy, dipolar sum over the spin density: 5 s on 8 vCPUs (AMD EPYC).", "r²SCAN single point with force-theorem magnetic anisotropy, continued from the converged state (16 atoms, 200 k-points, 1,600-point k-mesh for the non-self-consistent bands, spin-polarised): 9.4 min on 8 vCPUs (AMD EPYC).", "Together these used 81 vCPU-minutes."]}}